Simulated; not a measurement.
{"material": "amorphous Si₀.₇Hf₀.₃O₂ on GaAs", "family": "amorphous insulators on silicon, germanium and other cubic channels", "design": {"channel": "GaAs", "host": "Si", "guest": "Hf", "share": 0.3, "nitrogen": 0}, "what": "one periodic stack of amorphous Si₀.₇Hf₀.₃O₂ and GaAs(001), with two interfaces", "formula": "Ga48Hf14As40O106Si33", "method": "A stack is periodic, with two abrupt interfaces on GaAs(001), and has no native oxide, interlayer, hydrogen or fixed charge. Both of the channel's faces end in Ga. The insulator has just enough extra anions to take the electrons of the faces' cut bonds. The insulator was melted and quenched between the faces by the learned potential PET-MAD, with every mass set to 25 u, under restraints that keep the channel whole, its back bonds free of anions, the anions apart and the film unpolarised. Then r²SCAN relaxed it for up to about eight steps at one k-point, with the channel's inner planes held, and lined up the two sides by the potentials at their atoms. The insulator's edges are medians over 6 cells of the glass alone, which PET-MAD quenched and r²SCAN relaxed. They are from PBE0 with 1/ε∞ of exact exchange, in one snapshot of PET-MAD's zero-point and 300 K vibrations. The channel's edges are HSE06's at r²SCAN's lattice, with the valence edge raised as spin–orbit coupling raises r²SCAN's. The code is our DFT code, but for the channel's lattice and spin–orbit shift and the glass's ε∞, which are VASP's.", "check_against_measurements": {"summary": "This method failed its check, against internal photoemission from one group on 12 channels and photoemission from seven groups on silicon. Between channels, a change in the insulator's conduction edge over the channel's valence edge was 0.68 eV off (root mean square), where 0.5 was allowed and predicting no change gives 0.70. A change of insulator was 0.69 eV off for electrons, against 0.64, and 0.87 for holes, against 0.92. Without silica, both were about twice as far off as predicting no change. Against internal photoemission, the conduction edges of insulators other than silica lay 0.5 eV too low on silicon, on average, and 0.5 eV too high on germanium. Barriers for holes were 0.7 eV too high on average, and Al₂O₃'s and HfO₂'s on silicon 0.9 to 2.3 eV too high. Nine of the alloy channels weren't compared, SiGe among them. The channel's gap, which the barrier for electrons subtracts, is unchecked, as are the density, the permittivity and the bonds.", "properties": {}}, "caveats": ["The potential feels no long-range field, and it sets where the ions near the interface end up, and so the interface's dipole. Melting eight pairs again in r²SCAN moved their mean barriers by up to 0.7 eV, and the standard errors leave that out.", "A stack has a gap if r²SCAN gives it over 0.3 eV at its one k-point. The others are averaged in, and the mean is unsound if they are the majority.", "By our own rule, a cell is partly crystallised if its cations' strongest Bragg peak is over half a perfect crystal's. Glassy ones have 0.15 to 0.4 of it, and some lie between.", "The hybrid's gaps of these glasses can miss those of real films by about 2 eV either way. Silica's is 9.9 eV against a measured 8.9 (Afanas'ev and Stesmans, 2000)."], "this_stack": {"electron_barrier_ev": 3.555, "hole_barrier_ev": 3.66, "r2scan_gap_at_one_k_point_ev": 1.558}, "mean_of_all_stacks": {"electron_barrier_ev": 3.045, "hole_barrier_ev": 4.17, "percent_with_a_gap": 100.0}, "partly_crystallised": false, "strongest_bragg_peak_of_the_cations": 0.156, "mean_atom_of_the_channel_faces": {"bonds_to_insulator_anions": 2.0, "bonds_to_insulator_cations": 0.0, "bonds_along_the_face": 0.0, "share_with_under_four_bonds": 0.125}, "largest_force_left_ev_angstrom": 0.087, "quench_ps": 13.8, "structure_from_learned_potential": {"lattice_angstrom": [[11.336, 0.0, 0.0], [0.0, 11.336, 0.0], [0.0, 0.0, 33.23]], "sites_fractional": [["Ga", 0.9679, 0.9642, 0.4389], ["Ga", 0.3538, 0.2695, 0.4438], ["Ga", 0.9907, 0.4689, 0.4195], ["Ga", 0.2668, 0.7707, 0.4322], ["Ga", 0.4897, 0.9722, 0.4214], ["Ga", 0.7632, 0.2504, 0.4125], ["Ga", 0.4991, 0.5138, 0.4108], ["Ga", 0.7588, 0.7356, 0.4203], ["As", 0.1449, 0.357, 0.3886], ["As", 0.3859, 0.1327, 0.3873], ["As", 0.119, 0.8759, 0.3924], ["As", 0.3524, 0.6303, 0.3807], ["As", 0.6269, 0.3757, 0.3765], ["As", 0.894, 0.1117, 0.3841], ["As", 0.6355, 0.8711, 0.3818], ["As", 0.8784, 0.6106, 0.3798], ["Ga", 0.0125, 0.252, 0.3428], ["Ga", 0.2447, 0.002, 0.3452], ["Ga", 0.0026, 0.7512, 0.3426], ["Ga", 0.2381, 0.4923, 0.3412], ["Ga", 0.4994, 0.248, 0.3388], ["Ga", 0.7551, 0.0015, 0.341], ["Ga", 0.4971, 0.7502, 0.3417], ["Ga", 0.7507, 0.501, 0.3367], ["As", 0.125, 0.125, 0.2985], ["As", 0.375, 0.375, 0.2985], ["As", 0.125, 0.625, 0.2985], ["As", 0.375, 0.875, 0.2985], ["As", 0.625, 0.125, 0.2985], ["As", 0.875, 0.375, 0.2985], ["As", 0.625, 0.625, 0.2985], ["As", 0.875, 0.875, 0.2985], ["Ga", 0.0, 0.0, 0.2559], ["Ga", 0.25, 0.25, 0.2559], ["Ga", 0.0, 0.5, 0.2559], ["Ga", 0.25, 0.75, 0.2559], ["Ga", 0.5, 0.0, 0.2559], ["Ga", 0.75, 0.25, 0.2559], ["Ga", 0.5, 0.5, 0.2559], ["Ga", 0.75, 0.75, 0.2559], ["As", 0.125, 0.375, 0.2132], ["As", 0.375, 0.125, 0.2132], ["As", 0.125, 0.875, 0.2132], ["As", 0.375, 0.625, 0.2132], ["As", 0.625, 0.375, 0.2132], ["As", 0.875, 0.125, 0.2132], ["As", 0.625, 0.875, 0.2132], ["As", 0.875, 0.625, 0.2132], ["Ga", 0.0, 0.25, 0.1706], ["Ga", 0.25, 0.0, 0.1706], ["Ga", 0.0, 0.75, 0.1706], ["Ga", 0.25, 0.5, 0.1706], ["Ga", 0.5, 0.25, 0.1706], ["Ga", 0.75, 0.0, 0.1706], ["Ga", 0.5, 0.75, 0.1706], ["Ga", 0.75, 0.5, 0.1706], ["As", 0.125, 0.125, 0.1279], ["As", 0.375, 0.375, 0.1279], ["As", 0.125, 0.625, 0.1279], ["As", 0.375, 0.875, 0.1279], ["As", 0.625, 0.125, 0.1279], ["As", 0.875, 0.375, 0.1279], ["As", 0.625, 0.625, 0.1279], ["As", 0.875, 0.875, 0.1279], ["Ga", 0.0024, 0.0021, 0.0826], ["Ga", 0.2462, 0.2529, 0.085], ["Ga", 0.0022, 0.5026, 0.0842], ["Ga", 0.247, 0.752, 0.0831], ["Ga", 0.4936, 0.011, 0.0838], ["Ga", 0.75, 0.2516, 0.0828], ["Ga", 0.5, 0.5049, 0.0846], ["Ga", 0.7467, 0.7555, 0.0862], ["As", 0.1485, 0.3988, 0.0441], ["As", 0.3655, 0.1336, 0.04], ["As", 0.1274, 0.8768, 0.0383], ["As", 0.3836, 0.6386, 0.0417], ["As", 0.6191, 0.3778, 0.0415], ["As", 0.8885, 0.1389, 0.0401], ["As", 0.6322, 0.8934, 0.0444], ["As", 0.8761, 0.6365, 0.0453], ["Ga", 0.021, 0.2849, 0.0027], ["Ga", 0.2628, 0.9946, 0.9933], ["Ga", 0.9771, 0.7699, 0.9974], ["Ga", 0.3199, 0.4839, 0.9938], ["Ga", 0.4462, 0.3018, 0.999], ["Ga", 0.7794, 0.9917, 0.0011], ["Ga", 0.5192, 0.7634, 0.0017], ["Ga", 0.7296, 0.5323, 0.0069], ["O", 0.6495, 0.0283, 0.6636], ["O", 0.2469, 0.9964, 0.4986], ["Si", 0.6728, 0.9736, 0.7104], ["O", 0.4445, 0.9273, 0.6503], ["Si", 0.4944, 0.9866, 0.8489], ["O", 0.8804, 0.428, 0.8325], ["O", 0.0979, 0.546, 0.6173], ["Si", 0.5861, 0.3447, 0.5851], ["O", 0.7212, 0.0318, 0.9509], ["O", 0.9365, 0.3424, 0.7637], ["O", 0.8034, 0.0125, 0.7246], ["Si", 0.2211, 0.486, 0.8405], ["O", 0.942, 0.6056, 0.881], ["O", 0.0628, 0.454, 0.5345], ["O", 0.6659, 0.2302, 0.8773], ["O", 0.745, 0.6886, 0.4807], ["O", 0.1332, 0.8631, 0.5514], ["Si", 0.018, 0.704, 0.907], ["O", 0.5718, 0.0151, 0.741], ["O", 0.6083, 0.4667, 0.6081], ["Si", 0.3775, 0.3747, 0.7831], ["O", 0.4745, 0.475, 0.7923], ["Si", 0.7986, 0.38, 0.4861], ["O", 0.6181, 0.6659, 0.789], ["O", 0.9784, 0.0758, 0.927], ["Si", 0.9468, 0.0186, 0.7205], ["O", 0.7663, 0.52, 0.9494], ["O", 0.5932, 0.6363, 0.4324], ["O", 0.2225, 0.3657, 0.614], ["Hf", 0.5012, 0.6821, 0.8306], ["O", 0.1571, 0.1734, 0.8843], ["O", 0.2965, 0.4134, 0.7432], ["Si", 0.2491, 0.8691, 0.5214], ["O", 0.5498, 0.3654, 0.5392], ["O", 0.9232, 0.4085, 0.989], ["O", 0.0026, 0.677, 0.9546], ["O", 0.1066, 0.2449, 0.9595], ["O", 0.6465, 0.1198, 0.5276], ["O", 0.4225, 0.2419, 0.7746], ["O", 0.1408, 0.7887, 0.7789], ["O", 0.103, 0.4418, 0.8628], ["Hf", 0.4139, 0.076, 0.7571], ["O", 0.6501, 0.8771, 0.6016], ["Si", 0.7002, 0.7123, 0.6806], ["Hf", 0.3888, 0.6524, 0.5326], ["O", 0.5201, 0.0408, 0.589], ["O", 0.5351, 0.5527, 0.5023], ["Si", 0.1397, 0.9314, 0.78], ["Hf", 0.6491, 0.1826, 0.9327], ["O", 0.4815, 0.6466, 0.5812], ["Si", 0.5283, 0.4, 0.4926], ["O", 0.3817, 0.0532, 0.827], ["O", 0.5287, 0.7629, 0.5027], ["O", 0.6017, 0.0664, 0.831], ["Si", 0.2356, 0.6831, 0.7802], ["O", 0.85, 0.4921, 0.5088], ["O", 0.9672, 0.9559, 0.4982], ["O", 0.707, 0.2668, 0.5853], ["Si", 0.087, 0.9275, 0.6515], ["Hf", 0.5508, 0.9241, 0.533], ["O", 0.3033, 0.5763, 0.9493], ["Si", 0.5937, 0.1407, 0.4822], ["O", 0.975, 0.6726, 0.5301], ["O", 0.1336, 0.9876, 0.8249], ["O", 0.1565, 0.2125, 0.7813], ["O", 0.3197, 0.1036, 0.6229], ["O", 0.2463, 0.2286, 0.4811], ["O", 0.5958, 0.6698, 0.6493], ["Si", 0.2431, 0.1324, 0.5162], ["O", 0.6629, 0.3978, 0.4726], ["O", 0.9923, 0.8373, 0.8947], ["O", 0.5232, 0.0141, 0.479], ["O", 0.6609, 0.8322, 0.7033], ["O", 0.4998, 0.2267, 0.9552], ["O", 0.1538, 0.6764, 0.8962], ["Hf", 0.2161, 0.1353, 0.831], ["O", 0.7138, 0.667, 0.5817], ["O", 0.7888, 0.2155, 0.8103], ["Si", 0.4333, 0.8674, 0.9277], ["O", 0.8047, 0.7565, 0.6481], ["O", 0.8161, 0.2659, 0.5141], ["Si", 0.9628, 0.4678, 0.8694], ["Si", 0.6054, 0.6604, 0.4803], ["Hf", 0.2054, 0.4663, 0.5665], ["Hf", 0.0745, 0.7071, 0.5864], ["Hf", 0.6146, 0.5344, 0.7527], ["O", 0.5735, 0.6198, 0.8815], ["O", 0.4803, 0.2658, 0.604], ["O", 0.3615, 0.7656, 0.903], ["Hf", 0.0714, 0.2854, 0.7356], ["O", 0.3197, 0.5547, 0.8689], ["O", 0.3762, 0.102, 0.6996], ["O", 0.7142, 0.8887, 0.5238], ["O", 0.2615, 0.985, 0.7606], ["O", 0.1793, 0.5689, 0.8036], ["O", 0.0588, 0.0152, 0.6145], ["O", 0.7264, 0.6086, 0.7109], ["Hf", 0.6704, 0.67, 0.9256], ["O", 0.229, 0.6486, 0.5651], ["O", 0.2151, 0.954, 0.6708], ["O", 0.4689, 0.9804, 0.8988], ["O", 0.2546, 0.7541, 0.4903], ["O", 0.7185, 0.4109, 0.7742], ["O", 0.0153, 0.9694, 0.7592], ["O", 0.3792, 0.896, 0.9723], ["O", 0.8877, 0.8279, 0.5765], ["Hf", 0.0137, 0.0201, 0.5586], ["Si", 0.1679, 0.4499, 0.6499], ["O", 0.3392, 0.4829, 0.5297], ["Si", 0.8481, 0.4003, 0.948], ["O", 0.7603, 0.2907, 0.9556], ["O", 0.4968, 0.2459, 0.4803], ["O", 0.3755, 0.857, 0.5453], ["Si", 0.7617, 0.1862, 0.5499], ["O", 0.9812, 0.9335, 0.683], ["O", 0.3948, 0.8579, 0.435], ["Si", 0.4136, 0.1467, 0.5907], ["Si", 0.1078, 0.1329, 0.9289], ["O", 0.093, 0.7939, 0.6345], ["O", 0.4754, 0.5369, 0.7138], ["O", 0.8665, 0.8372, 0.4464], ["O", 0.2793, 0.5181, 0.67], ["Si", 0.337, 0.0211, 0.663], ["O", 0.8819, 0.8872, 0.9777], ["O", 0.4288, 0.4228, 0.4538], ["O", 0.7641, 0.7966, 0.9081], ["O", 0.5213, 0.8529, 0.8377], ["O", 0.6891, 0.1491, 0.4478], ["O", 0.3514, 0.7205, 0.8037], ["O", 0.1221, 0.1437, 0.5412], ["O", 0.9219, 0.3876, 0.9074], ["O", 0.3588, 0.1472, 0.5459], ["Si", 0.2859, 0.642, 0.9072], ["Si", 0.3346, 0.53, 0.7151], ["O", 0.8033, 0.043, 0.8667], ["O", 0.5484, 0.7982, 0.9456], ["O", 0.0307, 0.5579, 0.463], ["Hf", 0.8605, 0.8112, 0.5086], ["Si", 0.7698, 0.7867, 0.6022], ["O", 0.8564, 0.0944, 0.565], ["Si", 0.5976, 0.6092, 0.6057], ["Si", 0.9844, 0.5426, 0.5081], ["Hf", 0.8658, 0.9461, 0.912], ["O", 0.2031, 0.0381, 0.9462], ["O", 0.8669, 0.3589, 0.4429], ["O", 0.6243, 0.6422, 0.9876], ["O", 0.2677, 0.6431, 0.7345], ["Si", 0.721, 0.1385, 0.8445], ["O", 0.2898, 0.3681, 0.8233], ["O", 0.0952, 0.3844, 0.6844], ["Si", 0.8283, 0.3484, 0.7955], ["Si", 0.5689, 0.9655, 0.6302], ["O", 0.9944, 0.1499, 0.7112]]}, "structure_after_r2scan": {"lattice_angstrom": [[11.336, 0.0, 0.0], [0.0, 11.336, 0.0], [0.0, 0.0, 33.23]], "sites_fractional": [["Ga", 0.9645, 0.9585, 0.4396], ["Ga", 0.3541, 0.2636, 0.4449], ["Ga", 0.987, 0.4633, 0.4197], ["Ga", 0.2659, 0.765, 0.4327], ["Ga", 0.4882, 0.9671, 0.4227], ["Ga", 0.7607, 0.2448, 0.4137], ["Ga", 0.4973, 0.5081, 0.4119], ["Ga", 0.7552, 0.7317, 0.4207], ["As", 0.142, 0.3527, 0.3888], ["As", 0.3868, 0.129, 0.3883], ["As", 0.1175, 0.8726, 0.3931], ["As", 0.3515, 0.6255, 0.3812], ["As", 0.6267, 0.3724, 0.3776], ["As", 0.8926, 0.1074, 0.3848], ["As", 0.6331, 0.8682, 0.3821], ["As", 0.8767, 0.6078, 0.3804], ["Ga", 0.0092, 0.2498, 0.3428], ["Ga", 0.2436, 0.0005, 0.3459], ["Ga", 0.0013, 0.7495, 0.343], ["Ga", 0.2355, 0.4887, 0.3413], ["Ga", 0.4983, 0.2463, 0.3393], ["Ga", 0.7529, 0.9996, 0.3412], ["Ga", 0.4951, 0.7473, 0.3419], ["Ga", 0.7489, 0.4988, 0.3371], ["As", 0.125, 0.125, 0.2985], ["As", 0.375, 0.375, 0.2985], ["As", 0.125, 0.625, 0.2985], ["As", 0.375, 0.875, 0.2985], ["As", 0.625, 0.125, 0.2985], ["As", 0.875, 0.375, 0.2985], ["As", 0.625, 0.625, 0.2985], ["As", 0.875, 0.875, 0.2985], ["Ga", 0.0, 0.0, 0.2559], ["Ga", 0.25, 0.25, 0.2559], ["Ga", 0.0, 0.5, 0.2559], ["Ga", 0.25, 0.75, 0.2559], ["Ga", 0.5, 0.0, 0.2559], ["Ga", 0.75, 0.25, 0.2559], ["Ga", 0.5, 0.5, 0.2559], ["Ga", 0.75, 0.75, 0.2559], ["As", 0.125, 0.375, 0.2132], ["As", 0.375, 0.125, 0.2132], ["As", 0.125, 0.875, 0.2132], ["As", 0.375, 0.625, 0.2132], ["As", 0.625, 0.375, 0.2132], ["As", 0.875, 0.125, 0.2132], ["As", 0.625, 0.875, 0.2132], ["As", 0.875, 0.625, 0.2132], ["Ga", 0.0, 0.25, 0.1706], ["Ga", 0.25, 0.0, 0.1706], ["Ga", 0.0, 0.75, 0.1706], ["Ga", 0.25, 0.5, 0.1706], ["Ga", 0.5, 0.25, 0.1706], ["Ga", 0.75, 0.0, 0.1706], ["Ga", 0.5, 0.75, 0.1706], ["Ga", 0.75, 0.5, 0.1706], ["As", 0.125, 0.125, 0.1279], ["As", 0.375, 0.375, 0.1279], ["As", 0.125, 0.625, 0.1279], ["As", 0.375, 0.875, 0.1279], ["As", 0.625, 0.125, 0.1279], ["As", 0.875, 0.375, 0.1279], ["As", 0.625, 0.625, 0.1279], ["As", 0.875, 0.875, 0.1279], ["Ga", 0.0029, 0.9993, 0.0834], ["Ga", 0.2486, 0.2539, 0.0854], ["Ga", 0.0004, 0.5037, 0.0849], ["Ga", 0.2454, 0.7543, 0.0843], ["Ga", 0.4953, 0.004, 0.0859], ["Ga", 0.7531, 0.2476, 0.0847], ["Ga", 0.4985, 0.5008, 0.0851], ["Ga", 0.748, 0.7522, 0.0864], ["As", 0.1355, 0.3897, 0.0412], ["As", 0.3567, 0.1156, 0.0426], ["As", 0.123, 0.8717, 0.0381], ["As", 0.3819, 0.6386, 0.0422], ["As", 0.6243, 0.375, 0.0424], ["As", 0.8853, 0.1325, 0.0412], ["As", 0.6277, 0.8846, 0.0453], ["As", 0.8742, 0.6313, 0.0446], ["Ga", 0.0054, 0.2713, 0.0], ["Ga", 0.2533, 0.984, 0.9917], ["Ga", 0.9721, 0.7646, 0.9968], ["Ga", 0.2496, 0.5308, 0.9992], ["Ga", 0.4935, 0.2387, 0.0088], ["Ga", 0.7731, 0.9856, 0.0041], ["Ga", 0.5224, 0.7537, 0.0012], ["Ga", 0.7363, 0.5231, 0.0043], ["O", 0.6463, 0.0128, 0.6642], ["O", 0.2433, 0.9885, 0.4995], ["Si", 0.6675, 0.9614, 0.7113], ["O", 0.438, 0.9186, 0.6514], ["Si", 0.4867, 0.9644, 0.8472], ["O", 0.8631, 0.4206, 0.8322], ["O", 0.093, 0.5347, 0.6175], ["Si", 0.5823, 0.3374, 0.5869], ["O", 0.7074, 0.0189, 0.9554], ["O", 0.93, 0.3214, 0.7665], ["O", 0.7977, 0.0025, 0.7254], ["Si", 0.208, 0.4756, 0.8397], ["O", 0.9256, 0.5954, 0.8818], ["O", 0.0619, 0.4489, 0.5337], ["O", 0.6104, 0.2246, 0.8716], ["O", 0.7416, 0.6836, 0.4817], ["O", 0.1294, 0.8544, 0.5521], ["Si", 0.0018, 0.6976, 0.9059], ["O", 0.564, 0.005, 0.7406], ["O", 0.6011, 0.4581, 0.6113], ["Si", 0.369, 0.3626, 0.7843], ["O", 0.4652, 0.4654, 0.793], ["Si", 0.796, 0.3752, 0.4869], ["O", 0.6138, 0.648, 0.7875], ["O", 0.9659, 0.0667, 0.925], ["Si", 0.9408, 0.0063, 0.7207], ["O", 0.7554, 0.5059, 0.9464], ["O", 0.5886, 0.6328, 0.4333], ["O", 0.2076, 0.3488, 0.6136], ["Hf", 0.4932, 0.6572, 0.828], ["O", 0.1479, 0.1611, 0.8831], ["O", 0.2888, 0.3968, 0.7437], ["Si", 0.246, 0.8615, 0.5225], ["O", 0.5523, 0.3616, 0.5407], ["O", 0.8996, 0.3892, 0.9871], ["O", 1.0, 0.6701, 0.9542], ["O", 0.0962, 0.2334, 0.9582], ["O", 0.6443, 0.1147, 0.5294], ["O", 0.4164, 0.2298, 0.7767], ["O", 0.1346, 0.7739, 0.776], ["O", 0.088, 0.4338, 0.8613], ["Hf", 0.4075, 0.0648, 0.7576], ["O", 0.6406, 0.8666, 0.6013], ["Si", 0.6935, 0.7022, 0.6818], ["Hf", 0.3844, 0.643, 0.5336], ["O", 0.5156, 0.0349, 0.5907], ["O", 0.5313, 0.547, 0.5031], ["Si", 0.1342, 0.9161, 0.7792], ["Hf", 0.636, 0.1576, 0.926], ["O", 0.4742, 0.6366, 0.5827], ["Si", 0.5266, 0.3939, 0.4939], ["O", 0.3741, 0.0352, 0.8271], ["O", 0.5252, 0.7566, 0.5044], ["O", 0.5948, 0.0395, 0.8263], ["Si", 0.228, 0.6671, 0.7782], ["O", 0.8483, 0.4879, 0.5091], ["O", 0.9637, 0.9493, 0.4992], ["O", 0.7031, 0.2593, 0.5878], ["Si", 0.081, 0.9162, 0.6517], ["Hf", 0.5472, 0.9169, 0.5344], ["O", 0.2717, 0.5742, 0.9486], ["Si", 0.5923, 0.1345, 0.4838], ["O", 0.9732, 0.6668, 0.5302], ["O", 0.1278, 0.9691, 0.8247], ["O", 0.1533, 0.196, 0.7808], ["O", 0.3144, 0.0954, 0.6239], ["O", 0.246, 0.22, 0.4816], ["O", 0.5865, 0.6644, 0.6508], ["Si", 0.2408, 0.1246, 0.5168], ["O", 0.6606, 0.3939, 0.4732], ["O", 0.9693, 0.8306, 0.8953], ["O", 0.5207, 0.0085, 0.4805], ["O", 0.6567, 0.8194, 0.7064], ["O", 0.497, 0.203, 0.9577], ["O", 0.136, 0.6767, 0.8914], ["Hf", 0.2086, 0.1171, 0.8306], ["O", 0.7058, 0.6555, 0.5835], ["O", 0.7758, 0.2033, 0.8136], ["Si", 0.4238, 0.8567, 0.9273], ["O", 0.7958, 0.7486, 0.6491], ["O", 0.8115, 0.263, 0.5159], ["Si", 0.9486, 0.4589, 0.8685], ["Si", 0.6018, 0.6553, 0.4813], ["Hf", 0.2016, 0.455, 0.567], ["Hf", 0.0708, 0.6962, 0.5865], ["Hf", 0.6087, 0.5174, 0.751], ["O", 0.5614, 0.6033, 0.8805], ["O", 0.4739, 0.2595, 0.6047], ["O", 0.3441, 0.7596, 0.9035], ["Hf", 0.0647, 0.2719, 0.7364], ["O", 0.3026, 0.5455, 0.8695], ["O", 0.3671, 0.0938, 0.7006], ["O", 0.7099, 0.8837, 0.5243], ["O", 0.2564, 0.9707, 0.7606], ["O", 0.168, 0.5551, 0.8018], ["O", 0.0538, 0.004, 0.6148], ["O", 0.7201, 0.5937, 0.7102], ["Hf", 0.6586, 0.6561, 0.924], ["O", 0.2255, 0.6376, 0.5656], ["O", 0.2087, 0.9438, 0.6713], ["O", 0.4681, 0.9659, 0.8977], ["O", 0.2531, 0.747, 0.4912], ["O", 0.709, 0.3898, 0.7719], ["O", 0.0092, 0.9565, 0.7594], ["O", 0.3745, 0.8936, 0.9716], ["O", 0.8782, 0.8169, 0.577], ["Hf", 0.0114, 0.0144, 0.5588], ["Si", 0.1573, 0.4341, 0.6499], ["O", 0.3379, 0.4721, 0.531], ["Si", 0.8309, 0.3825, 0.9444], ["O", 0.7428, 0.2726, 0.9476], ["O", 0.4957, 0.2405, 0.4823], ["O", 0.3711, 0.85, 0.547], ["Si", 0.7588, 0.1817, 0.5517], ["O", 0.9749, 0.9213, 0.6833], ["O", 0.3945, 0.8513, 0.4359], ["Si", 0.4086, 0.1393, 0.5919], ["Si", 0.0964, 0.1216, 0.9272], ["O", 0.0873, 0.7829, 0.6345], ["O", 0.469, 0.5149, 0.7129], ["O", 0.8615, 0.8338, 0.4469], ["O", 0.273, 0.496, 0.6695], ["Si", 0.3301, 0.0121, 0.6637], ["O", 0.8761, 0.883, 0.9787], ["O", 0.4278, 0.4163, 0.4547], ["O", 0.7478, 0.7883, 0.9089], ["O", 0.5092, 0.8297, 0.8374], ["O", 0.6875, 0.1439, 0.4493], ["O", 0.3426, 0.702, 0.8026], ["O", 0.12, 0.1379, 0.5419], ["O", 0.9139, 0.3743, 0.906], ["O", 0.3555, 0.1393, 0.5469], ["Si", 0.2647, 0.6394, 0.9051], ["Si", 0.3279, 0.5103, 0.7144], ["O", 0.7549, 0.0591, 0.8799], ["O", 0.534, 0.7792, 0.9449], ["O", 0.0284, 0.554, 0.4627], ["Hf", 0.8555, 0.8054, 0.5094], ["Si", 0.7617, 0.7764, 0.6029], ["O", 0.8554, 0.0903, 0.5659], ["Si", 0.5893, 0.6002, 0.6077], ["Si", 0.9825, 0.538, 0.5078], ["Hf", 0.846, 0.9389, 0.916], ["O", 0.1896, 0.0256, 0.9452], ["O", 0.8648, 0.3529, 0.4439], ["O", 0.6262, 0.6331, 0.9878], ["O", 0.2627, 0.6254, 0.733], ["Si", 0.6886, 0.1353, 0.8443], ["O", 0.2796, 0.3587, 0.8239], ["O", 0.0835, 0.3721, 0.685], ["Si", 0.8172, 0.3336, 0.7961], ["Si", 0.562, 0.9554, 0.6309], ["O", 0.9898, 0.1373, 0.7114]]}, "definitions": "The barrier for holes is the channel's valence edge less the insulator's, and that for electrons is the insulator's conduction edge less the channel's. By our own rule, the glass's valence edge passes over one filled level for every 20 anions, which in oxides usually puts it 0.2 to 0.7 eV under the highest, and with nitrogen can put it further. Its conduction edge passes over up to as many empty levels that are spread over fewer than ten atoms.", "run_times": ["r²SCAN and HSE06 on the channel's crystal in our DFT code (8 atoms): 46 s on 16 vCPUs (Intel Xeon).", "melt, quench and vibrations of the glass with PET-MAD, 6 runs (111 atoms): 2,100 to 2,562 s each on 4 vCPUs (AMD EPYC).", "r²SCAN relaxation of the glass in our DFT code, 6 runs (111 atoms): 136 to 384 s each on 16 vCPUs (AMD EPYC, Intel Xeon).", "levels of the glass in our DFT code, once with HSE06 and twice with dielectric-dependent PBE0, 6 runs (111 atoms): 381 to 595 s each on 16 vCPUs (AMD EPYC, Intel Xeon).", "melt and quench of the insulator on the channel with PET-MAD, 10 runs (241 atoms): 856 to 1,447 s each on 16 vCPUs (AMD EPYC, Intel Xeon).", "r²SCAN relaxation of the stack in our DFT code, 10 runs (241 atoms): 224 to 733 s each on 16 vCPUs (AMD EPYC, Intel Xeon)."]}